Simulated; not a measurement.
{"formula": "Sc4IrPd2Sn", "space_group": "R-3m", "property": "optical response and colour of a metal", "method": {"name": "r²SCAN", "program": "dft", "known_error": "In our tests on 21 metals, its reflectance near 633 nm missed the measured one by 4 percentage points in the median, but by 19 to 28 in copper, TiN and AuAl₂, and in an earlier test by 38 in VN."}, "notes": ["The spectrum is that of independent particles, without local fields or spin–orbit coupling. The free electrons' damping isn't calculated, but taken as 0.1 eV. The transitions between bands are smeared by 0.1 eV, and their lifetimes, which would smooth peaks and dips, are left out.", "A reflectance is a flat surface's at normal incidence, and the colour is that of its mirror reflection in daylight. They and ε are means over polarisations. The film is free-standing and has that mean ε, and the sunlight is AM1.5G. The sphere is far smaller than the wavelength, and a value for a range is a mean over photon energy. The dip is the lowest clear local minimum from 390 to 750 nm, and its place is only rough.", "The lowest plasmon is taken as the first energy at which ε₁ rises through zero with an ε₂ under 2, or under 5 if that zero is sharp. The strongest peak of energy loss can lie far higher. Over 8 eV ε₁ often grazes zero, so the plasmon can be many eV wide, and another zero could have counted. Its energy hasn't been tested against measurement."], "structure": {"cell": {"a": 4.718, "c": 23.248}, "sites": [["Sc", "6c", 0, 0, 0.1154], ["Sc", "6c", 0, 0, 0.3678], ["Ir", "3a", 0, 0, 0], ["Pd", "6c", 0, 0, 0.2433], ["Sn", "3b", 0, 0, 0.5]], "relaxed_in": "r²SCAN", "starting_structure": "a calculated one from the Alexandria database"}, "values": {"unscreened_plasma_energy_of_free_electrons_eV": 4.04, "least_unscreened_plasma_energy_over_polarisations_eV": 3.34, "polarisation_of_plasmon_and_onset": "across c", "lowest_plasmon_eV": 12.97, "interband_onset_eV": null, "reflectance_percent": {"450 nm": 37, "550 nm": 40, "633 nm": 50, "650 nm": 52}, "permittivity_at_633_nm": {"ε1": -2.0, "ε2": 11}, "dip_in_reflectance": {"wavelength_nm": 490, "reflectance_percent": 35}, "interband_ε2": {"0.5 eV": 54, "0.75 eV": 63, "1 eV": 38, "1.25 eV": 23, "1.5 eV": 15, "2 eV": 11, "3 eV": 10, "5 eV": 13}, "plasmonic_quality_−ε1/ε2_at_633_nm": 0.18, "colour_CIELAB": {"L*": 70, "a*": 7, "b*": 6, "C*": 9}, "sunlight_absorbed_by_an_opaque_piece_percent": 44, "daylight_through_a_10_nm_film_percent": 41, "width_of_hyperbolic_range_eV": 0.0, "absorption_of_a_small_sphere_in_water_um2_per_um3": {"400 to 700 nm": 20, "700 to 1350 nm": 6.6}, "mean_interband_ε2_from_800_to_2500_nm": 39}, "ground_state": {"method": "r²SCAN", "program": "dft", "energy_above_hull_meV_per_atom": 34, "magnetic_order": "none"}, "notes_on_the_results": {"notes": ["The free electrons' plasma energy is 4.04 eV (4.4 across c and 3.3 along c). The plasmon is given for light polarised across c, where the crystal conducts best. That polarisation's ε₁ first rises through zero at 2.20 eV, but with an ε₂ of 7.9 that is too damped to count as a plasmon. The lowest zero that is sharp, or has little loss, is the plasmon at 12.97 eV.", "Up to 8 eV, the mean ε₂ of the transitions between bands has local peaks of 64 at 0.7 eV and 15 at 4.2 eV. For light polarised across c, the ε₂ of the transitions between bands is already over 1 at 0.3 eV, the lowest energy that is looked at, so no onset is given. A clear window, in which it stays under 1 just above the plasmon, is looked for only where the plasmon lies under 5 eV.", "At 633 nm, by axis, ε is −3.8 + 9.0i across c and 1.5 + 16i along c. Depending on the polarisation, it reflects 51% across c and 48% along c, a contrast of 3 points.", "Between 0.5 and 5 eV, a small sphere of it in water absorbs with its most prominent peak at 2.08 eV, where its cross-section for each volume is 22 μm² per μm³ and ε is −1.6 + 7.8i for the polarisation that absorbs most. By 5 eV that cross-section has risen further, to 41. The sphere's plasmon needs ε₁ near −3.5 and a small ε₂.", "From 1.73 eV to 2.19 eV, ε₁ is negative for one polarisation and positive for another, and that is the widest of several such stretches. But to count as hyperbolic it has to be larger in size than ε₂ in both, and no such range is 0.05 eV wide. Within that stretch it comes nearest at 1.92 eV, where ε is −4.2 + 9.4i across c and 1.6 + 16i along c."]}, "run_times": {"this_property": ["r²SCAN single point with independent-particle optics (8 atoms, 500 k-points, 136 bands, k·p interpolation between the k-points): 1.8 min on 4 vCPUs (AMD EPYC)."]}}